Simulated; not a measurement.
{"formula": "Ce6PuCoSn2", "space_group": "Fm-3m", "property": "magnetic ground state among collinear orders", "method": {"name": "r²SCAN", "program": "dft", "known_error": "On metals of V to Ni other than oxides and halides in our tests, it told rightly whether a magnet has a net moment or is an antiferromagnet in 82 of 96, made strong magnets' net moments 14% too large on average, and gave moments to 13 of 22 that have no magnetic order."}, "notes": ["The moments are spins alone, and a site's is that within a sphere whose radius is about 0.4 of its atom's shortest bond.", "The values with spin–orbit coupling rest on a further run, with no atom moved and the spins started along c. All the others leave it out.", "r²SCAN leaves the 4f electron of trivalent Ce at the Fermi level, which can make an insulator a metal. A partly filled 4f shell has several states in r²SCAN, and a calculation can end in one that is up to 0.1 eV per atom above the lowest. r²SCAN puts the magnetic metals Cr, Fe and Co too low in energy beside many of their compounds, so one that has been made can seem unstable, most of all where that element is among its competing phases.", "Plain r²SCAN's moments in the antiferromagnetic metals that we tested were about right where the measured ones are large, but 1 to 2 μB too high where those are about 2 μB or less. Plain r²SCAN also gives moments, small or large, to many metals that have no magnetic order.", "DFT can miss strong correlation in the 5f bands of plutonium, so the real states at the Fermi level may be quite different."], "caution": "Some of these results are doubtful; see the notes after them.", "values": {"magnetic_order": "antiferromagnetic", "kind_of_order_is_decided_in_this_method": true, "net_moment_μB_per_formula_unit": 0.0, "site_moments_μB": {"Ce": [0.3, -0.3], "Co": [0.38, -0.38]}, "with_spin_orbit": {"sizes_of_spin_moments_μB": {"Ce": 0.29, "Co": 0.37}}, "without_it_on_the_same_k_points": {"sizes_of_spin_moments_μB": {"Ce": 0.3, "Co": 0.38}}, "list_of_orders": [{"order": "the ground state's order (spins opposed in half of the Co–Co pairs at 7.19 Å and all of the Ce–Co pairs at 2.62 Å)", "energy_meV_per_magnetic_atom": -8.6}, {"order": "spins opposed in 2/3 of the Co–Co pairs at 7.19 Å and all of the Ce–Co pairs at 2.62 Å", "energy_meV_per_magnetic_atom": -2.8}, {"order": "Ce opposed to Co (spins opposed in none of the Co–Co pairs at 7.19 Å and all of the Ce–Co pairs at 2.62 Å)", "energy_meV_per_magnetic_atom": 0}]}, "structure": {"cell": {"a": 10.163}, "sites": [["Ce", "24e", 0.242, 0, 0], ["Pu", "4a", 0, 0, 0], ["Co", "4b", 0.5, 0.5, 0.5], ["Sn", "8c", 0.25, 0.25, 0.25]], "relaxed_in": "r²SCAN", "starting_structure": "a calculated one from the Alexandria database"}, "ground_state": {"method": "r²SCAN", "program": "dft", "energy_above_hull_meV_per_atom": 5}, "notes_on_the_results": {"notes": ["By their coarse meshes of k-points, the list's energies can be several meV off.", "Co spins are opposed in half of the Co–Co pairs at 7.19 Å and in all at 10.16 Å. Ce spins are opposed in half of the Ce–Ce pairs at 3.48 Å and in none at 3.71 Å. The spins form alternating (111) layers, 1.5 to 2.8 Å apart. DFT often gives a metal weak moments that the real one lacks, so this one's may not be real.", "This is the lowest state found from 15 collinear starts. The list's distances and energies, per Ce or Co atom, are from rougher runs with fewer k-points, on the structure relaxed from parallel spins. With the two compared states relaxed and with the full k-points, this state lies 9.1 meV per Ce or Co atom below the state that parallel spins led to. Some spins of a parallel start turned over by themselves, so there is no relaxed parallel state to compare with. The list leaves out the state without moments, which lies at +6.1."]}}